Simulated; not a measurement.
{"formula": "C11H8Cl2N2OS", "space_group": "P-1", "property": "relaxed structure and formation energy", "method": {"name": "r²SCAN+rVV10", "program": "dft", "known_error": "On molecular and organic crystals with hydrogen in our tests, none with a Hubbard U, it put 14 formation energies 0.1 eV per atom below their measured enthalpies, and made volumes 5% too small, on average. Its competing phases and elements may have used any of our builds. Put on one zero, their energies agreed within 0.13 meV per atom in nine of ten, but about one magnetic run in fifty ended in another state."}, "notes": ["The hull is built from a list of measured and predicted phases of these elements, in the same method. Most of those were relaxed by a learned potential and then loosely by DFT, which in a few left the potential's cell as it was.", "The formation energy leaves out zero-point energy, which matters with so much hydrogen, and in our tests those of compounds rich in N–H bonds lay 0.06 to 0.19 eV per atom below their measured enthalpies.", "The cohesive energy is relative to free atoms, and not to free molecules.", "An organic compound can lie far above the hull and still keep, since its bonds change only over high barriers.", "The groups are judged by their atoms' distances, and leave out bonds to metals.", "A label such as C1 counts that element's sites, in the structure's order.", "The formation energy is relative to graphite, H₂ molecules, O₂ molecules, N₂ molecules, orthorhombic S₈ and Cl₂ molecules.", "Our list of phases has no other structure of this formula, so none was compared.", "In a crystal of molecules, the gap in r²SCAN+rVV10 was typically 35 to 45% narrower than by G₀W₀ in our tests."], "values": {"formation_energy_eV_per_atom": -0.121, "energy_above_hull_meV_per_atom": 301, "cohesive_energy_eV_per_atom": 4.99, "band_gap_eV": 3.55, "gap_is_direct": false, "least_direct_gap_eV": 3.58, "density_g_per_cm3": 1.68, "volume_Å3_per_atom": 11.34, "magnetic_order": "none", "covalent_groups_of_non_metals_per_formula_unit": {"C11H8Cl2N2OS": 1}, "dimensions_of_bonding": 0, "is_polar": false, "nearest_neighbours_Å": {"H–N": 1.04, "C–H": 1.08, "C–O": 1.23, "C–N": 1.31, "C–C": 1.36, "C–S": 1.72, "C–Cl": 1.73}, "neighbours": {"C1": "2 H at 1.09 Å (108° apart) and 2 C at 1.50 and 1.52 Å (C–C–C 110°)", "C2": "3 C (2 at 1.40 and 1 at 1.50 Å)", "C3": "1 O at 1.23 Å, 1 N at 1.36 Å and 1 C at 1.52 Å", "C4 and C5": "2 C at 1.39 to 1.40 Å (123° apart) and 1 Cl at 1.73 to 1.74 Å", "C6": "2 N at 1.31 and 1.37 Å (122° apart) and 1 S at 1.73 Å", "C7, C9 and C10": "1 H at 1.08 Å and 2 C at 1.39 Å (C–C–C 119 to 120°)", "C8": "1 H at 1.08 Å, 1 C at 1.36 Å and 1 N at 1.37 Å (C–C–N 116°)", "C11": "1 H at 1.08 Å, 1 C at 1.36 Å and 1 S at 1.72 Å (C–C–S 110°)", "H1": "1 N at 1.04 Å, facing 1 N at 1.84 Å (N–H···N 176°)", "H2, H3, H4, H5, H6, H7 and H8": "1 C at 1.08 to 1.09 Å", "O": "1 C at 1.23 Å", "N1": "1 H at 1.04 Å and 2 C at 1.36 and 1.37 Å (C–N–C 123°)", "N2": "2 C at 1.31 and 1.37 Å (110° apart)", "S": "2 C at 1.72 and 1.73 Å (89° apart)", "Cl1 and Cl2": "1 C at 1.73 to 1.74 Å"}, "lowest_mixture_of_other_formulas": [{"formula": "NH4Cl", "space_group": "P-43m", "share_of_atoms": 0.48, "formation_energy_eV_per_atom": -0.706, "structure_is_from": "the Materials Project"}, {"formula": "C", "share_of_atoms": 0.42}, {"formula": "CO2", "space_group": "Pa-3", "share_of_atoms": 0.06, "formation_energy_eV_per_atom": -1.384, "structure_is_from": "the Materials Project"}, {"formula": "S", "share_of_atoms": 0.04}], "energy_above_that_mixture_meV_per_atom": 301}, "structure": {"cell": {"a": 6.977, "b": 8.399, "c": 10.275, "alpha": 95.83, "beta": 106.83, "gamma": 96.28}, "sites": [["C", "2i", 0.0024, 0.4068, 0.2191], ["C", "2i", 0.1285, 0.4784, 0.3624], ["C", "2i", 0.137, 0.3769, 0.1293], ["C", "2i", 0.1784, 0.6454, 0.4037], ["C", "2i", 0.209, 0.3814, 0.4619], ["C", "2i", 0.2291, 0.1735, 0.9856], ["C", "2i", 0.2995, 0.7129, 0.5346], ["C", "2i", 0.3256, 0.0093, 0.8437], ["C", "2i", 0.3292, 0.4449, 0.594], ["C", "2i", 0.3746, 0.6114, 0.6295], ["C", "2i", 0.4643, 0.1409, 0.8557], ["H", "2i", 0.0055, 0.1337, 0.0774], ["H", "2i", 0.0907, 0.7052, 0.7793], ["H", "2i", 0.0975, 0.5091, 0.827], ["H", "2i", 0.3137, 0.8949, 0.7813], ["H", "2i", 0.3339, 0.8432, 0.5597], ["H", "2i", 0.3882, 0.3649, 0.6672], ["H", "2i", 0.4159, 0.8445, 0.191], ["H", "2i", 0.47, 0.6613, 0.7321], ["O", "2i", 0.2599, 0.4848, 0.1154], ["N", "2i", 0.1157, 0.2219, 0.0675], ["N", "2i", 0.1919, 0.0268, 0.9173], ["S", "2i", 0.4281, 0.2979, 0.963], ["Cl", "2i", 0.0836, 0.7776, 0.2903], ["Cl", "2i", 0.1614, 0.1722, 0.4196]], "relaxed_in": "r²SCAN+rVV10", "before_relaxation": {"source": "a measured one from the Crystallography Open Database", "space_group": "P-1", "cell": {"a": 7.128, "b": 8.443, "c": 10.364, "alpha": 95.34, "beta": 106.14, "gamma": 96.75}, "sites": [["C", "2i", 0.0095, 0.4048, 0.2198], ["C", "2i", 0.1314, 0.4771, 0.3616], ["C", "2i", 0.1431, 0.3749, 0.1311], ["C", "2i", 0.1787, 0.6437, 0.4014], ["C", "2i", 0.2091, 0.3812, 0.4608], ["C", "2i", 0.2301, 0.1736, 0.985], ["C", "2i", 0.2948, 0.7107, 0.5304], ["C", "2i", 0.3247, 0.0115, 0.844], ["C", "2i", 0.3246, 0.4448, 0.5911], ["C", "2i", 0.3674, 0.6106, 0.625], ["C", "2i", 0.4615, 0.1423, 0.8562], ["H", "2i", 0.028, 0.146, 0.0786], ["H", "2i", 0.0705, 0.698, 0.7768], ["H", "2i", 0.082, 0.5211, 0.8199], ["H", "2i", 0.3203, 0.9144, 0.7882], ["H", "2i", 0.3243, 0.8243, 0.5536], ["H", "2i", 0.3734, 0.3758, 0.6559], ["H", "2i", 0.4378, 0.8526, 0.1878], ["H", "2i", 0.4468, 0.6556, 0.7135], ["O", "2i", 0.2672, 0.4816, 0.1191], ["N", "2i", 0.1184, 0.2217, 0.0677], ["N", "2i", 0.1916, 0.0283, 0.9179], ["S", "2i", 0.4266, 0.2977, 0.9626], ["Cl", "2i", 0.0875, 0.7751, 0.2881], ["Cl", "2i", 0.1627, 0.1725, 0.4203]]}}, "measured": ["Measured at 123 K: a = 7.128 Å, b = 8.443 Å, c = 10.364 Å, α = 95.34°, β = 106.14° and γ = 96.75° (Nayak et al., Acta Crystallographica E, 2013; COD 2237637). The relaxed volume is 3.8% smaller. In the measured cell, the relaxed fractional coordinates put every atom but H within 0.07 Å of its measured place, and every H within 0.22 Å. A measured place of H is often rough, above all where it was found with X-rays, which hardly see H and put it too near the atom that it is bonded to."], "notes_on_the_results": {"notes": ["DFT reaches this structure both by itself and after a learned potential has taken the relaxation's first steps. No distortion of lower symmetry was looked for, except any that an order of spins or orbitals brings, so the crystal may be unstable against one.", "The strongest bonds, judged by their lengths, form separate C₁₁H₈ON₂SCl₂ groups, and the shortest contact between those is H–N at 1.84 Å. Between atoms other than H it is N–N at 2.88 Å.", "No moments survive from a start with parallel spins.", "The band gap is indirect, from a point near k = (0.35, 0.12, 0.01) to the zone-boundary point k = (0, 0, 0.5). The least direct gap lies at the zone-boundary point k = (0, 0, 0.5). Here k is in the reciprocal axes of the conventional cell."]}, "run_times": {"relaxation_and_ground_state": ["The learned potential PET-MAD, first guess at the structure, which DFT may not use (50 atoms): 22 s on 4 vCPUs (Intel Xeon).", "r²SCAN+rVV10 single point, 2 runs (50 atoms, spin-polarised): 21 s (18 k-points) and 38 s (24 k-points) on 16 vCPUs (Intel Xeon).", "r²SCAN+rVV10 relaxation, 5 runs (50 atoms): from 15 s (24 k-points, 2 steps) to 1.7 min (18 k-points, 15 steps) on 16 vCPUs (Intel Xeon), summing to 3.9 min.", "r²SCAN+rVV10 single point with band energies, 2 runs (50 atoms, 24 k-points): 23 s (bands at 30 k-points) and 33 s (bands at 53 k-points) on 16 vCPUs (Intel Xeon).", "Together these used 95 vCPU-minutes."]}}